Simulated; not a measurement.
{"film": "NiAl", "face": "NiAl(100)", "precursor": "Ni(Me-amd)2", "co_reactants": ["AlH3(N(CH3)3)"], "abbreviations": {"HMe-amd": "N,N'-dimethylacetamidine, C4H10N2", "Me-amd": "N,N'-dimethylacetamidinate, C4H9N2"}, "about": "A calculated cycle of thermal atomic layer deposition (ALD), in growth on one face of the film itself, so it says nothing of nucleation on another material. Its values are calculated, and use a measurement only where they say so. The precursor and the process may never have been tried, and volatility wasn't calculated. * marks an adsorbed species, (g) a gas and (s) a solid. Formulas show which atoms are joined, and no multiple bonds.", "caveat": "In rev-vdW-DF2's tests of this slab with Cl, CO and an adatom, a finer k-mesh than the energies' moved an energy of adsorption by up to 0.02 eV (1.4%), a wider cell (where the site was the same) by 0.007 eV (0.4%), and more held layers by 0.03 eV (1.9%), where the percentages are of those energies' mean size.", "series": ["Thermal ALD on NiAl(100) with AlH3(N(CH3)3), in which the metal's precursor changes", "Thermal ALD on NiAl(100) from Ni(Me-amd)2, in which the co-reactant changes", "Thermal ALD from Ni(Me-amd)2 and AlH3(N(CH3)3), in which the film or its face changes"], "conditions": "Ni(Me-amd)2 at 10 Pa for 2 s, then AlH3(N(CH3)3) at 100 Pa for 10 s, each followed by 5 s in vacuum.", "method": {"slab": "The slab was cut from the crystal at rev-vdW-DF2's lattice (a = 2.881 Å), and is 8.6 Å thick, with its lowest 57% of atoms held and Al outermost. In rev-vdW-DF2 its surface energy is 26% above that of the lowest face that was tried, (110), at chemical potentials midway between those of the film's equilibria with its two neighbouring solids.", "dft": "Plane-wave PAW DFT in our DFT code. Each adsorbed fragment and each step was calculated alone on a slab about 11 to 14 Å wide. Learned potentials proposed poses and paths, and rev-vdW-DF2 gave the structures and the adsorbates' harmonic vibrations. r²SCAN+rVV10, optB88-vdW and RPBE are single points on those. optB88-vdW is close kin to rev-vdW-DF2, so their agreement shows little. RPBE has no dispersion, and can leave a molecule unbound on those structures, which acts as a false barrier to its landing, so its kinetics means little for bulky precursors.", "network": "The steps were listed by rule: the loss of each ligand, the scissions of small fragments, chosen transfers of H and of ligands, and the ways to volatile products. A step outside that list may be faster. A metal complex or silane that any of our cycles doses is taken only in the pose in which it lands, even where a step makes it on the face. Some have a form that is lower by 0.2 to about 2 eV, so such a step can be far too slow. A larger ligand breaks down only by the one or two routes that a rough search with the learned potential PET-MAD found easiest, and takes H in one order. That choice matters: for one Ru precursor, adding other cycles' carbon fragments cut the growth 7 to 600 times, and the precursor's own deposition thousands of times. The co-reactant by itself runs on all this cycle's steps, which depend on the precursor's ligands, so its own deposit, and whether growth counts as self-limited, can differ greatly between cycles on one face.", "rates": "Harmonic transition-state theory, on the adsorbates' own modes less a saddle's lowest, with those under 50 cm⁻¹ raised to that, and ideal gases with their full entropy. There's no tunnelling, and equivalent paths count once. Diffusion and a molecule's landing in its adsorbed state are assumed to have no barrier. An atom joins or leaves a solid, with no barrier, as a bare adatom. On a flat face a lone one usually lies well above the solid, so the last ligand may leave more easily at a real step or island. A metal atom can also do so with one of the face's O, as at a kink, and in a further run with one halogen. Either can give etching, which may or may not be real. Where DFT's layers of a compound film's own elements, or of Al or Zn, gather into islands, atoms also pass straight between those and the solids, which can speed etching as well as growth, though a step's values are a lone adatom's. Other atoms first have to leave theirs.", "simulation": "Our own mean-field rate equations, with 15 sites a nm² and nothing fitted to measurements, ran from the clean face for up to 100 cycles. Residues can go on building up for thousands, so even a growth that isn't marked as still changing may later fall, or stop. By-products never return, one with a metal, Si or B but no C or H leaves no faster than its vapour pressure in that functional allows (where it isn't also a reactant, and the calculated solids and 100 Pa of O2 can make it up; RPBE's is often many powers of ten above the others', and can give false etching), and the face keeps its structure. In a cycle, residues stay on top and block the face, and a solid that their chemical potentials favour is only noted. The precursor was also run by itself, on the steps that all its cycles on this face share, and once more with its metal's carbides, nitrides, oxides and phosphides free to grow and one atomic layer of the film within reach. Any carbon of its own can also become graphite, with no barrier, in a third such run, and in no other. In those three its own O, and its N except on a nitride, are crowded as its other fragments are. No other solid has a surface of its own, so the model can miss the growth of an oxide that ends a real window. The cycles ended sooner only where they repeated exactly, or were very slow to integrate. Any others are marked as still changing if their deposit varied by over 5% plus 0.005 atoms a nm² in the last 30, unless they swing. A swing's mean can depend on the time steps. The metal and each calculated compound of the film's two elements can grow, with no barrier to nucleation or to mixing, though a bare metal atom reaches a compound only through its pure solid, and one atomic layer of the earlier film can react in each cycle, or in the whole of a reactant's run by itself. Many windows rest on that depth. Bare foreign adatoms that are under 1e-20 a site name no solid, unless the face also holds islands of them, or bare carbon chains.", "crowding": "A fragment's binding weakens as in DFT's layers of it, or of one with the same two or more atoms other than H, and steeply beyond the densest, which a small cell can make too sharp for a large ligand. Any other, and NH3, is raised by the layer's spreading pressure times its van der Waals footprint, and if it's volatile by at most its binding. Any attraction in DFT's layers is left out, unless single atoms gather into islands. A gas with a calculated vapour pressure counts as volatile above 1e-4 Pa, a sharp switch that can itself start or stop the growth. Only this cycle's own layers lend their curves, so another cycle on this face may crowd the same fragment differently. A molecule that may lie on top of the layer takes almost no room, so one that evaporates slowly can pile up past a layer. A metal complex's saddle is raised as its reactants are, and any other by the mean of its two sides. There are no hydrogen bonds between unlike species, so NH3 and H2O are hindered too much. In 5678 of our rev-vdW-DF2 calculations of a fragment or a saddle in a layer of another, made after this rule was chosen, the mean rise was 0.52 eV, and 0.80 eV by this rule, whose mean error was 0.50 eV (77% of the rises' mean size). 40% of those layers were of O, CO, Cl or F, and 75% on pure metals. A full layer can jam, since a step's products need their whole size in it, which can give a false lack of growth. Growth can be very sensitive to those sizes: making one residue 7% smaller cut one cycle's a hundredfold, and giving fragments that differ only in H their own sizes, in place of one, moved some onsets by over 200 K, in several functionals alike. The model also assumes that H crowds only H, that bare metal atoms crowd only each other, that a co-reactant's own O, N, halogen, Si, B, Al or Zn species crowd only each other (but for O beside a halide or oxide precursor), and that all the rest crowd each other. In DFT's layers those groups do crowd each other. The assumption stands in for a real layer's defects and for reactions on top of it, so the groups' amounts can add up to more than a real face holds. One further run has a single group. Where a layer was calculated in two cells, and its lone fragment binds more strongly in the wider one than in the narrower, that gain is left out, as is any smaller repulsion. Once off its Al, the alane's amine is crowded with the precursor's residues, on its own layer's curve, but is raised by at most its binding."}, "checks_against_measurements": ["This model missed our pass mark against published processes (70% of each outcome right, and temperatures within 50 K, better than guessing their median and 75% in order). So did an earlier version, whose cases guided its changes. It ran at its own doses, on flat faces, and is fitted to no case, but wasn't built blind to any. Growth counted, self-limited or not, at any temperature that the paper tried, unless one foreign solid stayed favoured. The figures are rev-vdW-DF2's. Its new cases are too few for a pass. Of 6 processes that grew the metal, it grew it in 3, but all of those are just old cases with one more dose. In 6 that grew an oxide or a nitride, it grew no metal, but nothing else either. Many of the published ones are only upper bounds, and one is disputed. On the old cases, which are no test of the changes, it grew the metal in 19 of the 24 that did (RPBE in 4, and rev-vdW-DF2 in 2 if every adsorbate crowds every other), and wrongly in 3 of the 11 that didn't. It was off by 78 K (16%; +58 K) in 18 lowest reported temperatures of growth, against 47 K for guessing, and by 267 K (50%; +255 K) in 8 of decomposition, or 126 K (24%; +37 K) with graphite, against 86 K. Temperatures outside 50 to 650 °C count as those ends, and without graphite 9 of the 15 precursors didn't decompose below 650 °C. Most of the processes that grew the metal burn the ligands of Ru, Rh or Ir, and none confirms the model's growth from a chloride, or of a silicide or an aluminide.", "The model also missed our pass mark on published processes for Co, Cu, Ni, Pt, W and four nitrides, with no silicide or aluminide among them. They were listed beforehand, but the model was then changed after runs on closely related cycles, and a few weren't calculated. In rev-vdW-DF2 it grew the metal in 13 of 15 that did (7 if every adsorbate crowds every other, and 4 in RPBE), though two of those were only a Cu precursor's own decomposition. The count stayed at 13 until more of nitrogen's steps were added, which made it 14, but that came after these results had been seen, so the gain is no test. It grew the metal in just 2 of 12 more that had been set aside as poorer tests. It grew a conducting nitride in 2 of 10 that did, and only from 450 °C. Of 28 that gave an oxide, another nitride or nothing, it wrongly grew the conductor in 11 (4 with that crowding), and nothing in 14. With O₂ or O₃ as the only co-reactant, all 12 processes of Co, Cu, Ni and W really gave oxides, but it gave the metal in 7. It was off by a mean 122 K (23% of the absolute temperature; +89 K with its sign) in 11 lowest reported temperatures of growth, most of all on the nitrides, against 79 K for guessing their median. In 11 temperatures of decomposition, many only bounds and none on Cu or Ni, it was off by 264 K (51%; +264 K), or 135 K (26%; +84 K) with graphite, against 66 K. Those figures count as 650 °C the 2 that didn't grow below that, and the 7 that didn't decompose (1 with graphite).", "Against the tabulated enthalpies of 26 whole reactions of 12 precursors (halides, carbonyls and RuO₄), for each molecule of precursor, the mean absolute error was 1.57 eV (47% of the mean size) in rev-vdW-DF2, 1.59 (47%) in r²SCAN+rVV10, 1.94 (57%) in optB88-vdW and 1.76 (52%) in RPBE. Every one was too far uphill in every method, so the methods' spread doesn't show this error. VASP repeated three of them in all but RPBE, and was a further 0.05 to 0.36 eV uphill (2% to 13% of the error). In rev-vdW-DF2, 93 differences between them of over 0.3 eV (5.1 on average) were 15% off, and 95% had the right sign. So rev-vdW-DF2 missed our pass mark (0.5 eV and 15%). For 3 that burn two precursors' ligands, the mean absolute error was 5.53 eV (8.9% of the mean size) in rev-vdW-DF2, 4.46 (7.1%) in r²SCAN+rVV10, 5.67 (9.1%) in optB88-vdW and 4.88 (7.8%) in RPBE. So rev-vdW-DF2 missed our pass mark (the same).", "Against 15 barriers of small molecules on Ru, Rh, Ir and NiAl, derived from measurements (three are those of functionals that match molecular beams, one of them RPBE), the mean absolute error was 0.41 eV (46% of the mean size) in rev-vdW-DF2, 0.50 (55%) in r²SCAN+rVV10, 0.35 (39%) in optB88-vdW and 0.16 (18%) in RPBE. On average rev-vdW-DF2 put the 7 from the gas 0.56 eV (77%) too low, the 5 splittings on the surface 0.29 eV (31%) too low and the 3 recombinations 0.28 eV (22%) too high. In rev-vdW-DF2, 29 differences between them of over 0.2 eV (0.87 on average) were 58% off, and 86% had the right sign. So rev-vdW-DF2 missed our pass mark (0.2 eV and 25%, with differences under 50% off and 85% right in sign). RPBE met it. Trends between faces are barely tested. No measured case had a halogen, a precursor or a large ligand, or was on Mo or a silicide.", "Against 9 binding energies of H, O and small molecules on Ru, Rh and Ir, derived from measurements, the mean absolute error was 0.33 eV (29% of the mean size) in rev-vdW-DF2, 0.49 (43%) in r²SCAN+rVV10, 0.33 (29%) in optB88-vdW and 0.29 (25%) in RPBE. In rev-vdW-DF2, all of them were too strong. RPBE's error is mostly that of NH₃ and two alkanes, which it binds too weakly or not at all. In rev-vdW-DF2, 7 differences between them of over 0.2 eV (0.61 on average) were 25% off, and 100% had the right sign. So rev-vdW-DF2 missed our pass mark (0.2 eV and 25%, with differences under 50% off and 85% right in sign). Trends between faces are barely tested. No measured case had a halogen, a precursor or a large ligand, or was on Mo or a compound."], "this_network": {"fragments": 67, "steps": {"with a saddle": 98, "with an estimated top": 3}, "layers": 15}, "how_steps_are_given": "Each functional's list is the reaction energy and the barrier (electronic, in eV), and log10 of the rate constant per second at 200, 300 and 400 °C. All are for the bare face, and count from reactants that lie apart, so crowding changes them. A rate is the constant times each reactant's coverage, and a landing's is for one site at its dose's pressure. The bonds and the prefactor are rev-vdW-DF2's, and the prefactor goes with the electronic barrier at 300 °C. The lists of fastest steps rank only scissions, chosen transfers and desorption, and not additions or most other reverse steps, which may be faster.", "cycle": {"simulation": "rev-vdW-DF2's at 50 °C", "outcome": "growth, off the film's composition, with solid AlN favoured; the co-reactant by itself, from the clean face, goes on depositing its own metal", "its last cycle's balance for each Ni atom, to two figures, without traces but with side reactions, which an endless supply of gas can make huge": "Ni(Me-amd)2(g) + 8.3 AlH3(N(CH3)3)(g) → 0.99 NiAl3(s) + 3.4 Al(s) + 1.9 AlH2(Me-amd)(g) + 0.086 CH3NC(CH3)NCH2(g) + 8.3 N(CH3)3(g) + 11 H2(g)", "doubt": "For its gases to leave at 50 °C, the model's crowding has to weaken their binding: AlH2(Me-amd)'s by at least 2.2 eV. On a real face they may stay, or react in another way.", "route": "One closed route along that cycle's net flows, for one unit of NiAl3. Others run beside it, so its net reaction needn't be the balance.", "net": {"reaction": "Ni(Me-amd)2(g) + 5 AlH3(N(CH3)3)(g) → NiAl3(s) + 2 AlH2(Me-amd)(g) + 5 N(CH3)3(g) + 11/2 H2(g)", "electronic energy, and free energy at 200, 300 and 400 °C with each gas at 1 bar, in eV": {"rev-vdW-DF2": [-3.79, -7.96, -8.76, -9.57], "r²SCAN+rVV10": [-3.64, -7.81, -8.61, -9.42], "optB88-vdW": [-3.13, -7.3, -8.1, -8.91], "RPBE": [-4.74, -8.9, -9.7, -10.51]}, "agreement": "The functionals agree on the sign at 300 °C, where they differ by up to 1.60 eV, or 18% of its mean size.", "by_other_methods": {"about": "Enthalpy at 298 K, partly from measurement. The gases and the solid's free atoms are in each method, in Gaussians, with rev-vdW-DF2's vibrations. The atoms condense by their elements' measured enthalpies of sublimation (CRC Handbook, 2000), and a compound forms from its elements in rev-vdW-DF2. It has no spin–orbit coupling, whose lowering of a heavy atom would put deposition further downhill. No rate or simulation uses it. Against the tabulated enthalpies of 12 reductions of gaseous halides and oxides by H₂, the mean absolute error was 0.46 eV (20% of the mean size) in ωB97M-V, 0.55 (23%) in ωB97M(2) and 0.35 (15%) in CCSD(T). So ωB97M-V missed our pass mark (0.5 eV and 15%). On the 26 reactions by which the slabs' methods were checked, the mean absolute error was 0.72 eV (21% of the mean size) in ωB97M-V, 0.85 (25%) in ωB97M(2) and 0.32 (9.4%) in CCSD(T). On the 3 that burn ligands, the mean absolute error was 1.68 eV (2.7% of the mean size) in ωB97M-V, 1.68 (2.7%) in ωB97M(2) and 0.32 (2.1%) in CCSD(T) (on the 1 that gave a value). No scored case had Rh or Ir. The double hybrid ωB97M(2) can break down on Ni and Co complexes: it gives 4.0 eV for Ni(CO)4 → Ni + 4 CO, over twice CCSD(T)'s 1.9. No scored case had Co.", "enthalpy_at_25_°C_eV": {"CCSD(T)": -3.12, "ωB97M-V": -3.59, "ωB97M(2)": -2.61}}}, "doses": [{"dose": "Ni(Me-amd)2", "sum": "Ni(Me-amd)2(g) + AlH3* + AlH* + 3 Al* → NiAl3(s) + 2 AlH2(Me-amd)*", "steps": [{"step": "Ni(Me-amd)2(g) → Ni(Me-amd)2*", "rev-vdW-DF2": [0.0, 3.7, 3.7, 3.7], "r²SCAN+rVV10": [-6.67, 0.0, 3.7, 3.7, 3.7], "optB88-vdW": [-6.45, 0.0, 3.7, 3.7, 3.7], "RPBE": [-3.64, 0.0, 3.7, 3.7, 3.7]}, {"step": "Ni(Me-amd)2* → Ni(Me-amd)* + Me-amd*", "rev-vdW-DF2": [10.8, 11.1, 11.4], "r²SCAN+rVV10": [-0.75, 0.27, 10.3, 10.7, 11.0], "optB88-vdW": [-1.07, 0.2, 11.0, 11.3, 11.5], "RPBE": [-0.96, 0.33, 9.7, 10.2, 10.5], "bonds_at_the_saddle": "Ni–C 2.43 Å", "log10_prefactor": 13.1}, {"step": "Ni(Me-amd)* → Ni* + Me-amd*", "rev-vdW-DF2": [7.6, 8.6, 9.3], "r²SCAN+rVV10": [-0.07, 7.3, 8.4, 9.1], "optB88-vdW": [-0.31, 0.6, 7.2, 8.3, 9.0], "RPBE": [-0.36, 0.5, 8.2, 9.1, 9.8], "bonds_at_the_saddle": "Ni–C 2.56 Å", "log10_prefactor": 13.6}, {"step": "AlH* + Me-amd* → AlH(Me-amd)*", "rev-vdW-DF2": [0.88, 3.5, 5.2, 6.4], "r²SCAN+rVV10": [0.18, 0.9, 3.3, 5.0, 6.3], "optB88-vdW": [0.24, 0.96, 2.7, 4.6, 5.9], "RPBE": [0.43, 0.88, 3.5, 5.3, 6.5], "bonds_at_the_saddle": "Al–N 2.53 Å", "log10_prefactor": 13.0}, {"step": "AlH3* → AlH2* + H*", "rev-vdW-DF2": [-0.01, 0.4, 9.6, 10.3, 10.8], "r²SCAN+rVV10": [0.04, 0.5, 8.5, 9.4, 10.1], "optB88-vdW": [-0.06, 0.4, 9.6, 10.3, 10.8], "RPBE": [-0.16, 0.39, 9.7, 10.4, 10.9], "bonds_at_the_saddle": "Al–H 2.92 Å", "log10_prefactor": 13.8}, {"step": "AlH(Me-amd)* + H* → AlH2(Me-amd)*", "rev-vdW-DF2": [-0.12, 0.47, 8.5, 9.3, 9.8], "r²SCAN+rVV10": [-0.2, 0.48, 8.3, 9.1, 9.7], "optB88-vdW": [-0.06, 0.55, 7.6, 8.5, 9.2], "RPBE": [-0.02, 0.53, 7.8, 8.7, 9.4], "bonds_at_the_saddle": "Al–H 2.46 Å", "log10_prefactor": 13.4}, {"step": "AlH2* + Me-amd* → AlH2(Me-amd)*", "rev-vdW-DF2": [-0.18, 0.65, 5.8, 7.1, 8.0], "r²SCAN+rVV10": [-0.27, 0.64, 5.9, 7.2, 8.1], "optB88-vdW": [-0.16, 0.7, 5.2, 6.6, 7.6], "RPBE": [0.06, 0.63, 6.0, 7.3, 8.2], "bonds_at_the_saddle": "Al–N 2.71 Å", "log10_prefactor": 12.8}, {"step": "Ni* → Ni(s)", "reaction_energy_eV": {"rev-vdW-DF2": 0.21, "r²SCAN+rVV10": -0.05, "optB88-vdW": 0.28, "RPBE": 0.38}}, {"step": "1/3 Ni(s) + Al* → 1/3 NiAl3(s)", "times": "3", "reaction_energy_eV": {"rev-vdW-DF2": -0.03, "r²SCAN+rVV10": -0.04, "optB88-vdW": 0.03, "RPBE": -0.04}}]}, {"dose": "AlH3(N(CH3)3)", "sum": "5 AlH3(N(CH3)3)(g) + 2 AlH2(Me-amd)* → 2 AlH2(Me-amd)(g) + AlH3* + AlH* + 3 Al* + 5 N(CH3)3(g) + 11/2 H2(g)", "steps": [{"step": "AlH3(N(CH3)3)(g) → AlH3(N(CH3)3)*", "times": "5", "rev-vdW-DF2": [-2.79, 0.0, 4.9, 4.9, 4.9], "r²SCAN+rVV10": [-3.17, 0.0, 4.9, 4.9, 4.9], "optB88-vdW": [-2.75, 0.0, 4.9, 4.9, 4.9], "RPBE": [-1.94, 0.0, 4.9, 4.9, 4.9]}, {"step": "AlH2(Me-amd)* → AlH2(Me-amd)(g)", "times": "2", "rev-vdW-DF2": [3.7, 3.7, -17.6, -10.8, -6.1], "r²SCAN+rVV10": [4.02, 4.02, -21.0, -13.6, -8.5], "optB88-vdW": [3.77, 3.77, -18.4, -11.5, -6.7], "RPBE": [2.0, 2.0, 0.4, 4.1, 6.6], "log10_prefactor": 21.7}, {"step": "AlH3(N(CH3)3)* → AlH3* + N(CH3)3*", "times": "5", "rev-vdW-DF2": [0.12, 1.04, 3.9, 5.7, 7.0], "r²SCAN+rVV10": [0.23, 1.27, 1.5, 3.7, 5.3], "optB88-vdW": [0.12, 1.02, 4.1, 5.9, 7.1], "RPBE": [0.3, 0.79, 6.5, 7.9, 8.8], "bonds_at_the_saddle": "Al–N 3.63 Å", "log10_prefactor": 14.9}, {"step": "N(CH3)3* → N(CH3)3(g)", "times": "5", "rev-vdW-DF2": [1.19, 1.19, 5.3, 7.2, 8.6], "r²SCAN+rVV10": [1.28, 1.28, 4.3, 6.4, 7.9], "optB88-vdW": [1.25, 1.25, 4.6, 6.7, 8.2], "RPBE": [0.35, 0.35, 13.0, 13.1, 13.1], "log10_prefactor": 17.7}, {"step": "AlH3* → AlH2* + H*", "times": "4", "values": "as above"}, {"step": "AlH2* → AlH* + H*", "times": "4", "rev-vdW-DF2": [-0.29, 0.29, 9.9, 10.4, 10.7], "r²SCAN+rVV10": [-0.25, 0.37, 9.1, 9.7, 10.2], "optB88-vdW": [-0.33, 0.31, 9.7, 10.2, 10.6], "RPBE": [-0.35, 0.41, 8.6, 9.3, 9.8], "bonds_at_the_saddle": "Al–H 2.90 Å", "log10_prefactor": 13.0}, {"step": "AlH* → Al* + H*", "times": "3", "rev-vdW-DF2": [-0.28, 0.42, 8.7, 9.4, 10.0], "r²SCAN+rVV10": [-0.34, 0.47, 8.2, 9.1, 9.7], "optB88-vdW": [-0.27, 0.46, 8.3, 9.1, 9.7], "RPBE": [-0.15, 0.58, 7.0, 8.1, 8.8], "bonds_at_the_saddle": "Al–H 2.79 Å", "log10_prefactor": 13.2}, {"step": "2 H* → H2*", "times": "11/2", "rev-vdW-DF2": [1.0, 1.2, 0.7, 2.9, 4.5], "r²SCAN+rVV10": [1.13, 1.35, -0.9, 1.6, 3.4], "optB88-vdW": [1.07, 1.28, -0.2, 2.2, 3.9], "RPBE": [0.84, 1.16, 1.1, 3.3, 4.8], "bonds_at_the_saddle": "H–H 0.83 Å", "log10_prefactor": 13.5}, {"step": "H2* → H2(g)", "times": "11/2", "rev-vdW-DF2": [0.04, 0.04, 11.3, 11.2, 11.1], "r²SCAN+rVV10": [0.03, 0.03, 11.4, 11.3, 11.2], "optB88-vdW": [0.05, 0.05, 11.2, 11.1, 11.0], "RPBE": [0.0, 0.0, 11.7, 11.5, 11.4], "log10_prefactor": 11.5}]}]}, "competing_reactions": {"fastest_steps_of_each_reactant_and_ligand": {"Ni(Me-amd)2*": [{"step": "Ni(Me-amd)2* → Ni(Me-amd)* + Me-amd*", "values": "as above"}, {"step": "Ni(Me-amd)2* → Ni(CH3NC(CH3)NCH2)(Me-amd)* + H*", "rev-vdW-DF2": [4.2, 5.6, 6.7], "r²SCAN+rVV10": [1.0, 3.6, 5.1, 6.2], "optB88-vdW": [-0.7, 0.92, 4.5, 5.9, 6.9], "RPBE": [-0.67, 1.15, 2.1, 3.9, 5.2], "bonds_at_the_saddle": "C–H 1.63 Å", "log10_prefactor": 14.0}, {"step": "Ni(Me-amd)2* + H* → Ni(Me-amd)* + HMe-amd*", "rev-vdW-DF2": [-3.8, -0.9, 1.2], "r²SCAN+rVV10": [-0.56, 1.57, -4.0, -1.1, 1.0], "optB88-vdW": [-0.65, 1.66, -5.0, -1.8, 0.4], "RPBE": [-0.7, 1.58, -4.1, -1.1, 0.9], "bonds_at_the_saddle": "Ni–N 2.03 Å, N–H 1.45 Å", "log10_prefactor": 12.8}, {"step": "Ni(Me-amd)2* → Ni(Me-amd)2(g)", "rev-vdW-DF2": [-43.5, -31.8, -23.6], "r²SCAN+rVV10": [6.67, 6.67, -47.2, -34.9, -26.3], "optB88-vdW": [6.45, 6.45, -44.8, -32.9, -24.6], "RPBE": [3.64, 3.64, -15.0, -8.3, -3.6], "log10_prefactor": 23.8}], "AlH3(N(CH3)3)*": [{"step": "AlH3(N(CH3)3)* → AlH2(N(CH3)3)* + H*", "rev-vdW-DF2": [0.07, 0.52, 8.4, 9.3, 9.9], "r²SCAN+rVV10": [0.14, 0.6, 7.5, 8.5, 9.3], "optB88-vdW": [0.06, 0.53, 8.3, 9.2, 9.8], "RPBE": [0.02, 0.51, 8.5, 9.4, 10.0], "bonds_at_the_saddle": "Al–H 2.87 Å", "log10_prefactor": 13.8}, {"step": "AlH3(N(CH3)3)* → AlH3* + N(CH3)3*", "values": "as above"}, {"step": "AlH3(N(CH3)3)* → AlH3(N(CH3)3)(g)", "rev-vdW-DF2": [2.79, 2.79, -11.0, -6.0, -2.5], "r²SCAN+rVV10": [3.17, 3.17, -15.0, -9.3, -5.3], "optB88-vdW": [2.75, 2.75, -10.6, -5.7, -2.2], "RPBE": [1.94, 1.94, -1.9, 1.5, 3.9], "log10_prefactor": 18.6}], "Me-amd*": [{"step": "Me-amd* → CH3CNCH3* + CH3N*", "rev-vdW-DF2": [-0.27, 0.28, 10.9, 11.4, 11.7], "r²SCAN+rVV10": [-0.2, 0.25, 11.2, 11.6, 11.9], "optB88-vdW": [-0.37, 0.26, 11.1, 11.5, 11.8], "RPBE": [-0.44, 0.2, 11.7, 12.1, 12.3], "log10_prefactor": 13.8}, {"step": "Me-amd* → CH3NC(CH3)NCH2* + H*", "rev-vdW-DF2": [0.69, 6.8, 7.8, 8.6], "r²SCAN+rVV10": [-0.31, 0.67, 6.9, 7.9, 8.7], "optB88-vdW": [-0.21, 0.74, 6.3, 7.4, 8.2], "RPBE": [-0.39, 0.75, 6.1, 7.3, 8.1], "log10_prefactor": 13.9}], "N(CH3)3*": [{"step": "N(CH3)3* → N(CH3)3(g)", "values": "as above"}, {"step": "N(CH3)3* → CH3N(CH2)CH3* + H*", "rev-vdW-DF2": [-0.71, 1.11, 2.6, 4.4, 5.6], "r²SCAN+rVV10": [-0.79, 1.12, 2.5, 4.3, 5.5], "optB88-vdW": [-0.77, 1.17, 2.0, 3.8, 5.1], "RPBE": [-0.56, 1.29, 0.7, 2.8, 4.2], "bonds_at_the_saddle": "C–H 1.49 Å", "log10_prefactor": 14.1}]}, "the_precursor_alone": {"about": "One dose and purge of the precursor on the clean face at 400 °C, in rev-vdW-DF2's simulation.", "gases_given_off_less_taken_up_per_nm2": {"HCN(g)": 1100, "CH3CHNCH3(g)": 1100, "H2(g)": 910, "Ni(Me-amd)2(g)": -900, "CH3NC(CH3)NCH2(g)": 670, "CH3(g)": 0.16, "CH4(g)": 0.075}, "left_on_each_nm2": {"Ni*": 12, "CHCN*": 3.6, "C*": 3.2, "Al(Me-amd)*": 0.42, "N*": 0.056}, "doubt": "For its gases to leave at 400 °C, the model's crowding has to weaken their binding: CH3NC(CH3)NCH2's by at least 1.4 eV. On a real face they may stay, or react in another way.", "one_of_its_routes": "Ni(Me-amd)2(g) → Ni(s) + CH3NC(CH3)NCH2(g) + CH3CHNCH3(g) + HCN(g) + H2(g)", "steps": [{"step": "Ni(Me-amd)2(g) → Ni(Me-amd)2*", "values": "as above"}, {"step": "Ni(Me-amd)2* → Ni(Me-amd)* + Me-amd*", "values": "as above"}, {"step": "Ni(Me-amd)* → Ni(CH3NC(CH3)NCH2)* + H*", "rev-vdW-DF2": [-0.15, 7.9, 8.8, 9.5], "r²SCAN+rVV10": [-0.19, 0.5, 9.0, 9.7, 10.2], "optB88-vdW": [-0.19, 0.67, 7.2, 8.2, 8.9], "RPBE": [-0.29, 7.2, 8.2, 9.0], "bonds_at_the_saddle": "C–H 1.61 Å", "log10_prefactor": 14.0}, {"step": "Ni(CH3NC(CH3)NCH2)* → Ni* + CH3NC(CH3)NCH2*", "rev-vdW-DF2": [-0.29, 0.83, 4.5, 5.9, 6.9], "r²SCAN+rVV10": [-0.19, 0.96, 3.1, 4.7, 5.9], "optB88-vdW": [-0.33, 0.82, 4.6, 6.0, 7.0], "RPBE": [-0.46, 0.96, 3.0, 4.7, 5.9], "bonds_at_the_saddle": "Ni–C 2.70 Å", "log10_prefactor": 13.2}, {"step": "Me-amd* → CH3CNCH3* + CH3N*", "values": "as above"}, {"step": "CH3NC(CH3)NCH2* → CH3NC(CH3)NCH2(g)", "rev-vdW-DF2": [4.25, 4.25, -24.7, -17.0, -11.6], "r²SCAN+rVV10": [4.57, 4.57, -28.1, -19.8, -14.0], "optB88-vdW": [4.35, 4.35, -25.7, -17.8, -12.3], "RPBE": [3.0, 3.0, -11.4, -6.0, -2.2], "log10_prefactor": 20.4}, {"step": "CH3N* → CH2N* + H*", "rev-vdW-DF2": [-0.05, 0.36, 10.2, 10.7, 11.0], "r²SCAN+rVV10": [-0.11, 0.28, 11.1, 11.4, 11.6], "optB88-vdW": [-0.06, 0.41, 9.7, 10.2, 10.6], "RPBE": [0.09, 0.45, 9.3, 9.9, 10.3], "bonds_at_the_saddle": "C–H 1.63 Å", "log10_prefactor": 13.8}, {"step": "CH2N* → HCN* + H*", "rev-vdW-DF2": [0.68, 7.3, 8.3, 9.1], "r²SCAN+rVV10": [0.67, 7.4, 8.4, 9.1], "optB88-vdW": [-0.27, 0.67, 7.4, 8.4, 9.2], "RPBE": [-0.11, 0.72, 6.9, 8.0, 8.8], "bonds_at_the_saddle": "C–H 1.96 Å", "log10_prefactor": 14.3}, {"step": "CH3CNCH3* + H* → CH3CHNCH3*", "rev-vdW-DF2": [0.19, 0.71, 5.8, 7.2, 8.1], "r²SCAN+rVV10": [0.14, 0.7, 5.9, 7.2, 8.2], "optB88-vdW": [0.25, 0.78, 5.1, 6.5, 7.6], "RPBE": [0.17, 0.61, 6.9, 8.0, 8.8], "bonds_at_the_saddle": "C–H 1.49 Å", "log10_prefactor": 13.4}, {"step": "CH3CHNCH3* → CH3CHNCH3(g)", "rev-vdW-DF2": [2.46, 2.46, -7.3, -2.9, 0.2], "r²SCAN+rVV10": [2.66, 2.66, -9.4, -4.6, -1.3], "optB88-vdW": [2.55, 2.55, -8.3, -3.7, -0.5], "RPBE": [1.4, 1.4, 3.9, 6.4, 8.1], "log10_prefactor": 18.7}, {"step": "HCN* → HCN(g)", "rev-vdW-DF2": [2.45, 2.45, -8.5, -4.0, -0.9], "r²SCAN+rVV10": [2.57, 2.57, -9.7, -5.0, -1.7], "optB88-vdW": [2.52, 2.52, -9.2, -4.6, -1.4], "RPBE": [1.72, 1.72, -0.7, 2.5, 4.6], "log10_prefactor": 17.5}, {"step": "2 H* → H2*", "values": "as above"}, {"step": "H2* → H2(g)", "values": "as above"}, {"step": "Ni* → Ni(s)", "values": "as above"}]}, "by_thermodynamics": {"about": "Each reactant's most favourable overall reaction by itself or with the film, whatever its rate, among the calculated solids and this network's gases, by rev-vdW-DF2's free energy at 300 °C.", "Ni(Me-amd)2": {"reaction": "23/2 NiAl(s) + Ni(Me-amd)2(g) → 5/2 Ni5Al3(s) + 4 AlN(s) + 7/2 C(s) + 9/2 CH4(g)", "electronic energy, and free energy at 200, 300 and 400 °C with each gas at 1 bar, in eV": {"rev-vdW-DF2": [-12.3, -13.9, -14.15, -14.4], "r²SCAN+rVV10": [-12.71, -14.31, -14.57, -14.81], "optB88-vdW": [-13.36, -14.96, -15.22, -15.46], "RPBE": [-10.34, -11.93, -12.19, -12.44]}, "agreement": "The functionals agree on the sign at 300 °C, where they differ by up to 3.03 eV, or 22% of its mean size."}, "AlH3(N(CH3)3)": {"reaction": "AlH3(N(CH3)3)(g) → AlN(s) + 3 CH4(g)", "electronic energy, and free energy at 200, 300 and 400 °C with each gas at 1 bar, in eV": {"rev-vdW-DF2": [-4.87, -5.97, -6.21, -6.44], "r²SCAN+rVV10": [-5.29, -6.39, -6.63, -6.86], "optB88-vdW": [-4.94, -6.04, -6.27, -6.5], "RPBE": [-4.98, -6.09, -6.55]}}}, "decomposition_in_the_gas": {"method": "Single points in Gaussian bases in our DFT code, on PBE0-D3(BJ) structures, for the single steps that a search with the learned potential OrbMol-v2 found likeliest. Saddles have transition-state theory's rates, and bonds that break without one a ceiling, from rejoining at every collision. The rates are for 10 Pa of the vapour in 100 Pa of N2, and are forward ones alone, so less is lost where the products rejoin. Surfaces, chains and routes of several steps aren't counted, and can be far faster. Against 5 measured rates of silanes' and aluminium alkyls' eliminations at high pressure, the rates were off by a mean factor of 18.1 in ωB97M-V, 19.8 in PBE0-D3(BJ) and 86.0 in r²SCAN-D4. As free-energy barriers, in ωB97M-V, 8 differences between them of over 0.2 eV (0.68 on average) were 29% off, and 100% had the right sign. So ωB97M-V missed our pass mark (tenfold, with differences under 50% off and 85% right in sign). No transition metal's rate was checked, nor the slowing at low pressure. These rates aren't in the simulation.", "Ni(Me-amd)2": {"fastest_at_400_°C": "Ni(Me-amd)2 → NiH(Me-amd) + CH3NC(CH3)NCH2", "doubts": ["Some of these results are doubtful; see the notes after them."], "log10 of a ceiling on the calculated channels' forward rate per second at 200, 300 and 400 °C": {"ωB97M-V": [-7.4, -2.3, 1.3], "PBE0-D3(BJ)": [-8.8, -3.4, 0.4], "r²SCAN-D4": [-7.5, -3.5, -0.3], "ωB97M(2)": [-10.5, -4.7, -1.8], "CCSD(T)": [-9.3, -5.1, -1.8]}, "notes_on_the_results": {"doubts": ["The fastest channel, Ni(Me-amd)2 → NiH(Me-amd) + CH3NC(CH3)NCH2, needs a change of spin, so its real rate may be lower by many powers of ten.", "ωB97M-V's energy of Ni(Me-amd)2 → NiH(Me-amd) + CH3NC(CH3)NCH2 is 43 kJ/mol below CCSD(T)'s 326 (both electronic), so the main value is unsure.", "The energy of Ni(Me-amd)2 → NiH(Me-amd) + CH3NC(CH3)NCH2 by ωB97M(2) lies 43 kJ/mol outside the other functionals' 283 to 305 (all electronic). Either side may be wrong."]}}, "AlH3(N(CH3)3)": {"fastest_at_400_°C": "AlH3(N(CH3)3) → AlH3 + N(CH3)3", "log10 of a ceiling on the calculated channels' forward rate per second at 200, 300 and 400 °C": {"ωB97M-V": [2.3, 4.2, 5.3], "PBE0-D3(BJ)": [2.3, 4.2, 5.3], "r²SCAN-D4": [2.0, 4.1, 5.2], "ωB97M(2)": [2.2, 4.2, 5.3], "CCSD(T)": [2.1, 4.1, 5.3]}}}}, "simulated_growth": {"about": "Simulated every 25 °C. Growth is the metal's atoms a nm² in the last cycle, and counts from 0.15. It's unlimited, as in chemical vapour deposition, if it's over 30 or if a dose of the precursor by itself still deposits over a quarter as much after 200 to 1,900 s of it, on the shared steps, which lack any traps or routes that this cycle's add. That deposit may then still be changing, by tenfold or more. What one reactant deposits otherwise is named at about that share, and etching is a net loss of the metal. Such rates assume an endless supply of gas. Self-limited growth needn't be saturated, since the cycle may clear the residues that stop a reactant by itself. A window is where growth is self-limited, the metal's share of the deposit is within 9 at.% of the film's, the precursor doesn't go on depositing with its residues, and no foreign solid is named. One is named only if it's favoured at the end of every dose (in unlimited growth, of the precursor's), among the elements and the incomplete set of compounds, nearly all binary, that were calculated. The face also has to hold over one atom a nm² of each of its foreign elements, even if only in whole ligands, so a solid may be favoured within a window too. Of several, the one that gains most for each of its atoms is named, though another may be more stable. Where the cycles swing, and no solid passes that test in all of them, one that passes it in over half of them is named. All four functionals put every checked deposition from a halide, a carbonyl or RuO4 too far uphill, by about half of its enthalpy's mean size, so a lack of growth, or etching, may be false even where they agree.", "doubt": "Any metal from the precursor by itself grows at this compound face's rates, though it would soon cover the face, so such growth may be false. As the precursor lands, a ligand already lets go of much of its hold on the metal, so its binding includes that, and its first barriers aren't those of the whole molecule. Whether a search finds such a form is partly chance, and can make similar precursors' binding differ by over 2 eV. The precursor's carbon has no sink in the model's main runs, so any that stays shuts the face, and limits the growth by assumption. A lack of deposition by the precursor alone, or a window's upper end, is therefore no sign that it's stable. In the other limit, if its carbon can also become graphite with no barrier, which may be too easy, the precursor alone first goes on depositing at 50 °C in rev-vdW-DF2. Only bare C atoms and chains become graphite, so any other fragments can jam the face, and delay that by over 100 K. In rev-vdW-DF2 at 225 to 400 °C a dose converts or removes nearly all of the main solid in the one layer within reach, so with a deeper reach it might go on. Near or below the simulated amounts of N*, DFT's layers rebuild the face or react, so their saturation is unsure, and a real face may go on reacting.", "rev-vdW-DF2": {"°C": [100, 200, 250, 300, 400], "Ni in a cycle": [5300, 180, 32], "Al in a cycle": [18000, 310000, 550000, 9800000, 11000000, 390000], "Ni from the precursor alone, with no sink for its carbon": [0, 0, 0.32], "the same if its residues can form solids": [0.022, 0.021, 0.19], "Ni from the precursor alone, if its residues can form solids, and its carbon graphite, with no barrier": [0.022, 0.021, 0.19], "atoms from AlH3(N(CH3)3) alone, in one dose after a long exposure of the clean face": [640, 70000, 0, 0.019, 59000, 310000], "still_changing_in_the_last_cycle": "50, 100 to 125, 175 and 225 to 275 °C", "C left in broken ligands by its first dose": [7.1]}, "r²SCAN+rVV10": {"°C": [100, 200, 250, 300, 400], "Ni in a cycle": [4.3], "Al in a cycle": [1300, 230000, 1600000, 8300000], "Ni from the precursor alone, with no sink for its carbon": [0.024, 0.0054, 0.0076], "the same if its residues can form solids": [0.02, 0.018, 0.0056], "Ni from the precursor alone, if its residues can form solids, and its carbon graphite, with no barrier": [0.02, 0.018, 0.0056], "atoms from AlH3(N(CH3)3) alone, in one dose after a long exposure of the clean face": [48, 1300, 6300, 0], "still_changing_in_the_last_cycle": "150 to 200 °C", "C left in broken ligands by its first dose": [8.4], "at_75_°C_where_the_cycles_give_no_growth": {"left_on_each_nm2": {"H*": 6.7, "AlH3(N(CH3)3)*": 3.7, "CH3NC(CH3)NCH2*": 2.1, "Al*": 1.6}, "most_limiting_step": "AlH3(N(CH3)3)* → AlH3* + N(CH3)3*, in the dose and purge of AlH3(N(CH3)3). Its barrier on the bare face is 1.27 eV. Made ten times faster both ways, it raises the growth a few cycles later from 0.041 to 0.19, the most of 18 tried that pile up no residue. Over the last 20 of 200 more cycles the mean growth is 0.23 with that haste, and 0.045 without."}}, "optB88-vdW": {"°C": [100, 200, 250, 300, 400], "Ni in a cycle": [1100, 260, 26], "Al in a cycle": [130000, 1000000, 2500000, 440000, 350000], "Ni from the precursor alone, with no sink for its carbon": [0.39, 0.014, 0, 0], "the same if its residues can form solids": [0.016, 0.013], "Ni from the precursor alone, if its residues can form solids, and its carbon graphite, with no barrier": [220, 0.016, 0.017, 0.37], "atoms from AlH3(N(CH3)3) alone, in one dose after a long exposure of the clean face": [1200, 29000, 230000, 0, 14000, 30000, 150000], "still_changing_in_the_last_cycle": "50, 100 to 125, 175, 300 to 325 and 400 °C", "C left in broken ligands by its first dose": [6.6]}, "RPBE": {"outcomes": {"75 °C": "the cycles deposit an excess of the co-reactant's metal, off the film's composition, with solid AlN favoured; a dose converts or removes nearly all of the main solid within reach, so the amounts may depend on that assumed depth; the co-reactant by itself, from the clean face, goes on depositing its own metal", "100 °C": "the cycles deposit an excess of the co-reactant's metal, off the film's composition, with solid C favoured; a dose converts or removes nearly all of the main solid within reach, so the amounts may depend on that assumed depth; the co-reactant by itself, from the clean face, goes on depositing its own metal", "125 °C": "unlimited growth, off the film's composition, with solid C favoured; a dose converts or removes nearly all of the main solid within reach, so the amounts may depend on that assumed depth; the co-reactant by itself, from the clean face, goes on depositing its own metal", "150 to 375 °C": "unlimited growth, off the film's composition, with solid C favoured; the co-reactant by itself, from the clean face, goes on depositing its own metal", "400 to 475 °C": "unlimited growth, off the film's composition, with solid C favoured; a dose converts or removes nearly all of the main solid within reach, so the amounts may depend on that assumed depth; the co-reactant by itself, from the clean face, goes on depositing its own metal", "500 to 550 °C": "unlimited growth, off the film's composition, with solid C favoured; the co-reactant by itself, from the clean face, goes on depositing its own metal", "575 to 650 °C": "unlimited growth, off the film's composition, with solid C favoured; a dose converts or removes nearly all of the main solid within reach, so the amounts may depend on that assumed depth; the co-reactant by itself, from the clean face, goes on depositing its own metal; the precursor by itself deposits more if its residues can form Ni3C (which is unstable to its elements at 300 °C, and so stands for an impure film)"}, "°C": [100, 200, 250, 300, 400], "Ni in a cycle": [26, 74, 1300, 15000, 100000, 140000, 56000], "Al in a cycle": [860, 1.5, 0, 0, 570000], "Ni from the precursor alone, with no sink for its carbon": [3.0, 70, 1100, 54, 890], "Ni from the precursor alone, if its residues can form solids, and its carbon graphite, with no barrier": [3.0, 70, 1100], "atoms from AlH3(N(CH3)3) alone, in one dose after a long exposure of the clean face": [8100, 70000, 370000, 1000000, 2200000, 3700000], "where_the_layer_swings_from_cycle_to_cycle_so_that_the_last_ones'_mean_is_given": "75 °C", "C left in broken ligands by its first dose": [6.3, 2.2, 2.1, 4.6, 4.4, 3.4]}}, "one_simulated_cycle": {"about": "Cycle 100 of rev-vdW-DF2's simulation at 50 °C, on each nm². Only the largest amounts are given.", "doses": [{"dose": "Ni(Me-amd)2", "gases_given_off_less_taken_up": {"H2(g)": 1.3, "Ni(Me-amd)2(g)": -1.2, "N(CH3)3(g)": 1.0, "AlH2(Me-amd)(g)": 0.39, "CH3NC(CH3)NCH2(g)": 0.1, "AlH3(N(CH3)3)(g)": 0.075, "CH3CHNCH3(g)": 0.01}, "left_after_its_purge": {"Al*": 12, "H*": 6.6, "CH3NH*": 4.7, "AlH3(N(CH3)3)*": 0.62, "CH3NC(CH3)NCH2*": 0.25}, "change_in_solids": {"NiAl3(s)": 1.1}}, {"dose": "AlH3(N(CH3)3)", "gases_given_off_less_taken_up": {"AlH3(N(CH3)3)(g)": -9.8, "N(CH3)3(g)": 8.7, "CH3CHNCH3(g)": 0.032}, "left_after_its_purge": {"Al*": 12, "H*": 6.9, "CH3NH*": 4.7, "AlH3(N(CH3)3)*": 1.7, "AlH3*": 0.41}, "change_in_solids": {"Al(s)": 5.8, "NiAl3(s)": 0.067}}]}, "simulated_window_up_to_400_°C": {"rev-vdW-DF2": "none", "r²SCAN+rVV10": "none", "optB88-vdW": "none", "RPBE": "none", "agreement": "No functional has one.", "rev-vdW-DF2, if every adsorbate crowds every other": "none"}}